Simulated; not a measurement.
{"formula": "V2CoRh", "space_group": "P4/mmm", "property": "optical response and colour of a metal", "method": {"name": "r²SCAN", "program": "dft", "known_error": "In our tests on 21 metals, its reflectance near 633 nm missed the measured one by 4 percentage points in the median, but by 19 to 28 in copper, TiN and AuAl₂, and in an earlier test by 38 in VN."}, "notes": ["The spectrum is that of independent particles, without local fields or spin–orbit coupling. The free electrons' damping isn't calculated, but taken as 0.1 eV. The transitions between bands are smeared by 0.1 eV, and their lifetimes, which would smooth peaks and dips, are left out.", "A reflectance is a flat surface's at normal incidence, and the colour is that of its mirror reflection in daylight. They and ε are means over polarisations. The film is free-standing and has that mean ε, and the sunlight is AM1.5G. The sphere is far smaller than the wavelength, and a value for a range is a mean over photon energy.", "These are the figures of the magnetic order that is given, and can change much with that order. The plasma energy and colour can be far off if the moments are false.", "The lowest plasmon is taken as the first energy at which ε₁ rises through zero with an ε₂ under 2, or under 5 if that zero is sharp. The strongest peak of energy loss can lie far higher. Over 8 eV ε₁ often grazes zero, so the plasmon can be many eV wide, and another zero could have counted. Its energy hasn't been tested against measurement.", "The remaining notes are on the crystal's structure and ground state.", "r²SCAN puts the magnetic metals Cr, Fe and Co too low in energy beside many of their compounds, so one that has been made can seem unstable, most of all where that element is among its competing phases.", "r²SCAN can give a metal moments that are too large, or that the real one lacks, and can choose the wrong order."], "values": {"unscreened_plasma_energy_of_free_electrons_eV": 5.44, "least_unscreened_plasma_energy_over_polarisations_eV": 4.57, "polarisation_of_plasmon_and_onset": "across c", "lowest_plasmon_eV": 11.51, "interband_onset_eV": null, "reflectance_percent": {"450 nm": 65, "550 nm": 65, "633 nm": 65, "650 nm": 65}, "permittivity_at_633_nm": {"ε1": -3.4, "ε2": 39}, "interband_ε2": {"0.5 eV": 54, "0.75 eV": 32, "1 eV": 33, "1.25 eV": 46, "1.5 eV": 45, "2 eV": 39, "3 eV": 23, "5 eV": 9.0}, "plasmonic_quality_−ε1/ε2_at_633_nm": 0.09, "colour_CIELAB": {"L*": 84, "a*": 1, "b*": 0, "C*": 1}, "sunlight_absorbed_by_an_opaque_piece_percent": 34, "daylight_through_a_10_nm_film_percent": 11, "width_of_hyperbolic_range_eV": 0.0, "absorption_of_a_small_sphere_in_water_um2_per_um3": {"400 to 700 nm": 8.5, "700 to 1350 nm": 3.1}, "mean_interband_ε2_from_800_to_2500_nm": 41}, "structure": {"cell": {"a": 3.774, "c": 3.535}, "sites": [["V", "2e", 0, 0.5, 0.5], ["Co", "1a", 0, 0, 0], ["Rh", "1c", 0.5, 0.5, 0]], "relaxed_in": "r²SCAN", "starting_structure": "a calculated one from the Alexandria database"}, "ground_state": {"method": "r²SCAN", "program": "dft", "energy_above_hull_meV_per_atom": 87, "magnetic_order": "antiferromagnetic"}, "notes_on_the_results": {"notes": ["The free electrons' plasma energy is 5.44 eV (5.8 across c and 4.6 along c). The plasmon is given for light polarised across c, where the crystal conducts best. That polarisation's ε₁ first rises through zero at 0.99 eV, but with an ε₂ of 31 that is too damped to count as a plasmon. The lowest zero that is sharp, or has little loss, is the plasmon at 11.51 eV.", "Up to 8 eV, the mean ε₂ of the transitions between bands has a local peak of 48 at 1.4 eV. For light polarised across c, the ε₂ of the transitions between bands is already over 1 at 0.3 eV, the lowest energy that is looked at, so no onset is given. A clear window, in which it stays under 1 just above the plasmon, is looked for only where the plasmon lies under 5 eV.", "At 633 nm, by axis, ε is −5.7 + 44i across c and 1.2 + 29i along c. Depending on the polarisation, it reflects 68% across c and 59% along c, a contrast of 9 points.", "The absorption of a small sphere of it in water has no strong, clear peak between 0.5 and 5 eV, but rises to 53 μm² per μm³ by 5 eV. The sphere's plasmon needs ε₁ near −3.5 and a small ε₂.", "From 1.92 eV to 2.58 eV, ε₁ is negative for one polarisation and positive for another, and that is the widest of several such stretches. But to count as hyperbolic it has to be larger in size than ε₂ in both, and no such range is 0.05 eV wide. Within that stretch it comes nearest at 2.04 eV, where ε is −7.6 + 42i across c and 2.4 + 30i along c."]}, "run_times": {"this_property": ["r²SCAN single point with independent-particle optics (8 atoms, 810 k-points, 405-point k-mesh for the optics, 137 bands, k·p interpolation between the k-points, spin-polarised): 2.6 min on 4 vCPUs (Intel Xeon)."]}}